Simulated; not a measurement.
{"formula": "WMnAl", "space_group": "I4mm", "property": "magnetic moments under pressure", "method": {"name": "r²SCAN, from cells of slightly less and more volume with the shape and atoms relaxed, at 0 K", "program": "dft", "known_error": "In our tests of r²SCAN on three strongly magnetic metals, the net moment's fall with pressure was within 12% of the measured one in two of them, but three times too small in YFe₂, and in 29 crystals whose d ln m/d ln V was 1 or more, another meta-GGA found no magnetic order in half, and typically differed by a factor of two in the rest."}, "notes": ["The values leave out spin–orbit coupling."], "caution": "The crystal's structure or ground state is in some doubt; see the notes after the results.", "values": {"log_moment_slope_with_log_volume": null, "hydrostatic_bulk_modulus_GPa": 180}, "structure": {"cell": {"a": 2.967, "c": 9.169}, "sites": [["W", "2a", 0, 0, 0], ["Mn", "2a", 0, 0, 0.3536], ["Al", "2a", 0, 0, 0.6911]], "relaxed_in": "r²SCAN", "starting_structure": "a calculated one from the Alexandria database"}, "ground_state": {"method": "r²SCAN", "program": "dft", "energy_above_hull_meV_per_atom": 206, "magnetic_order": "antiferromagnetic"}, "notes_on_the_results": {"notes": ["With 2% less and more volume (steps of 0.02 in ln V), and the shape and atoms relaxed, in the same magnetic order, the pressure changes by +4.07 and −3.11 GPa, which is a bulk modulus of 180 GPa. Each 1% of volume changes a by 0.33% and c by 0.35%.", "The moments are lost when squeezed, so no slope is given. From the squeezed cell to the stretched one, the integral of the spin density's size is 0.000, 0.218 and 0.390 μB per atom.", "The remaining notes are on the crystal's structure and ground state.", "DFT often gives a metal weak moments that the real one lacks, so this one's may not be real."]}, "run_times": {"this_property": ["r²SCAN relaxation in a fixed cell, 10 runs (12 atoms, 576 k-points, spin-polarised): from 32 s (3 steps) to 90 s (4 steps) on 16 vCPUs, summing to 10 min."]}}